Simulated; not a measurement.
{"formula": "Ta4C3", "space_group": "C2/m", "property": "orbital make-up of the electronic states", "method": {"name": "r²SCAN, with Löwdin's projections of the states", "program": "our DFT code", "known_error": "In our tests on 61 crystals, our DFT code and VASP agreed within 0.05 eV on a centre and 1 point on a share nine times in ten, but another choice of orbitals often changes a share by 10 to 60% of itself, and typically moves a centre by 0.1 eV, or by 0.3 for an early metal's d and 0.7 for a metal's p."}, "notes": ["Our DFT code projects the states on free atoms' orbitals, made orthogonal by Löwdin's method, and our own script averages over energy, so counts and shares are approximate.", "A shell's centre is the mean energy of the middle 80% of its filled states, over all its element's atoms, and its marks are the means around their 10% and 90% points. Its count includes its share of the bonds, so a formally empty shell has one too.", "Energies are from the Fermi level, and states are counted down to −17 eV. A shell may have gaps between its marks, so its centre is a mean and needn't be a level. Weight in a distant band can pull a mark far out, and the centre too.", "Densities of states are of both spins, and are converged to about 5%, except beside narrow peaks and in dips. Those at the Fermi level are averaged over about 0.1 eV, so beside a steep edge they take in its tail.", "The rest of the states lies in shells that aren't named, such as most elements' outer s, or in no orbital, as between the atoms. Most metals' empty p shells aren't projected on, so their neighbours' counts and shares take in part of that weight.", "These states are calculated without spin–orbit coupling, which would split Ta 5d."], "caution": "The crystal's structure or ground state is in some doubt; see the notes after the results.", "structure": {"cell": {"a": 11.506, "b": 3.114, "c": 5.446, "beta": 117.92}, "sites": [["Ta", "4i", 0.1245, 0, 0.4556], ["Ta", "4i", 0.3737, 0, 0.0352], ["C", "2a", 0, 0, 0], ["C", "4i", 0.2617, 0, 0.2646]], "relaxed_in": "r²SCAN", "starting_structure": "a calculated one from the Alexandria database"}, "values": {"filled_shells": {"Ta 5d": {"electrons_per_atom": 3.8, "centre_eV": -4.09, "lower_mark_eV": null, "upper_mark_eV": -1.0}, "C 2p": {"electrons_per_atom": 3.3, "centre_eV": -5.08, "lower_mark_eV": -7.2, "upper_mark_eV": -2.6}}, "states_at_the_fermi_level_per_eV_per_atom": 0.33, "mean_states_per_eV_per_atom_in_ranges_from_the_fermi_level": {"−1.5 to 0 eV": 0.3, "−0.3 to 0 eV": 0.28, "0 to 0.3 eV": 0.36, "0 to 1.5 eV": 0.46}, "shares_at_the_fermi_level_percent": {"Ta 5d": 80, "C 2p": 15, "the rest": 5}, "states_at_the_fermi_level_per_eV_per_atom_of_its_element": {"Ta 5d": 0.46, "C 2p": 0.12}}, "ground_state": {"method": "r²SCAN", "program": "our DFT code", "energy_above_hull_meV_per_atom": 94, "magnetic_order": "none"}, "notes_on_the_results": {"notes": ["Part of Ta 5d lies far down, among the s bands, which pull its lower mark down to −9.7 eV, so that isn't given as a value.", "Within 1.5 eV of the Fermi level the density of states, per eV and atom and averaged over about 0.1 eV, is highest (0.62) at +1.40 eV. Within 1.5 eV of the Fermi level it is lowest (0.24) at −0.95 eV.", "The remaining notes are on the crystal's structure and ground state.", "The crystal lies 94 meV per atom above another structure of this formula, one from our own calculations in space group R-3m."]}, "run_times": {"this_property": ["Our DFT code, r²SCAN single point with density of states (7 atoms, 1,152 k-points, 6,776-point k-mesh for the density of states): 28 s on 16 vCPUs (AMD EPYC)."]}}